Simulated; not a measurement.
{"formula": "Li2CrTiO4", "space_group": "Pnma", "property": "band gap", "method": {"name": "HSE06, without phonons or spin–orbit coupling", "program": "dft", "known_error": "In our tests on 44 magnetic insulators of 3d metals, HSE06 missed the measured gap, mostly an edge of absorption, by 0.7 eV on average, and was usually too wide."}, "notes": ["The least direct gap is taken within one spin.", "HSE06 can hold up moments and open a false gap in a compound that is really a metal, as many with one d electron or a mixed valence are.", "Coordinates of k are in the reciprocal axes of the conventional cell.", "The remaining notes are on the crystal's structure and ground state.", "r²SCAN+U can choose the wrong magnetic order, or give one to a crystal that really has none.", "With a U, an order of the d orbitals can distort a crystal far more than it really does."], "caution": "The crystal's structure or ground state is in some doubt; see the notes after the results.", "values": {"band_gap_eV": 1.82, "gap_type": "indirect", "valence_top_at": "zone-boundary point k = (0, 0.5, 0)", "conduction_bottom_at": "Γ", "least_direct_gap_eV": 1.87, "least_direct_gap_at": "Γ", "sizes_of_the_largest_moments_within_atomic_spheres_μB": {"Cr": 2.41, "Ti": 0.66}}, "structure": {"cell": {"a": 5.882, "b": 5.93, "c": 8.338}, "sites": [["Li", "4a", 0, 0, 0], ["Li", "4c", 0.2469, 0.25, 0.2436], ["Cr", "4c", 0.2515, 0.25, 0.7549], ["Ti", "4b", 0, 0, 0.5], ["O", "4c", 0.231, 0.25, 0.5103], ["O", "4c", 0.2561, 0.25, 0.9928], ["O", "8d", 0.0016, 0.0194, 0.7472]], "relaxed_in": "r²SCAN+U (U = 1 eV on Cr and 1.4 eV on Ti)", "starting_structure": "a calculated one from the Materials Project"}, "ground_state": {"method": "r²SCAN+U", "program": "dft", "energy_above_hull_meV_per_atom": 37, "band_gap_eV": 0.97, "magnetic_order": "ferrimagnetic"}, "notes_on_the_results": {"notes": ["Both edges belong to the minority spin.", "The remaining notes are on the crystal's structure and ground state.", "The crystal's relaxation began in space group Imma with 16 atoms in the primitive cell, and didn't keep that symmetry.", "The lowest calculated mixture of competing phases rests on the fitted energy of Cr, with which that metal's compounds are usually off by 0.1 eV for each of its atoms, and seldom by over 0.3. Alloys and other metal-rich compounds of Cr are left out in r²SCAN+U, and one of them might lower the mixture.", "In rougher runs, whose k-points may differ, another magnetic order lies only 1.9 meV per Cr or Ti atom above the one that is given, and has a gap in r²SCAN+U that is about 0.5 eV wider."]}, "run_times": {"this_property": ["HSE06 single point with band energies (32 atoms, 24 k-points, bands at 4 k-points, spin-polarised): 1.9 min on 16 vCPUs (Intel Xeon)."]}}